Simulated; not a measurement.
{"formula": "TlNpBr5", "space_group": "C2/c", "property": "relaxed structure and formation energy", "method": {"name": "r²SCAN+rVV10", "program": "dft", "known_error": "On compounds of Pa to Cm in our tests, with or without rVV10, it missed over 50 measured formation enthalpies by 0.07 to 0.08 eV per atom and 147 volumes by 2.2% on average."}, "notes": ["A learned potential took the relaxation's first steps, and DFT finished it. No distortion of lower symmetry was looked for, except any that an order of spins or orbitals brings, so the crystal may be unstable against one.", "The values with spin–orbit coupling rest on a further run, with no atom moved and the spins started along c. All the others leave it out. With Pa to Cm we haven't tested the coupling's effect on the formation energy against measurement, and it can differ much between functionals and between programs.", "The hull is built from a list of measured and predicted phases of these elements, in the same method. Most of those were relaxed by a learned potential and then loosely by DFT, which in a few left the potential's cell as it was.", "In our tests the cohesive energies of Th to Cm missed by up to 1 eV per atom.", "Without spin–orbit coupling, which lowers free atoms of Tl, Pb, Bi and Po, the cohesive energy is too high.", "A label such as Br1 counts that element's sites, in the structure's order.", "The formation energy is relative to hcp Tl, α-Np and solid Br₂.", "Our list of phases has no other structure of this formula, so none was compared.", "A partly filled 5f shell has several states in r²SCAN, and a calculation can end in one that is up to 0.1 eV per atom above the lowest, with another gap and another ranking of the magnetic orders.", "The moments on neptunium are the spins alone, without the orbital moment, which opposes the spin and is usually as large or larger. The real moments on neptunium, and their order, may be quite different, or they may vanish.", "Neptunium has no stable isotope, so this crystal is radioactive.", "r²SCAN+rVV10 can choose the wrong magnetic order, or give one to a crystal that really has none."], "caution": "Some of these results are doubtful; see the notes after them.", "structure": {"cell": {"a": 12.228, "b": 7.54, "c": 11.471, "beta": 114.23}, "sites": [["Tl", "4e", 0, 0.4992, 0.25], ["Np", "4a", 0, 0, 0], ["Br", "4e", 0, 0.0479, 0.25], ["Br", "8f", 0.1177, 0.3165, 1.0349], ["Br", "8f", 0.2074, 0.1756, 0.6235]], "relaxed_in": "r²SCAN+rVV10", "before_relaxation": {"source": "a calculated one from the Alexandria database", "space_group": "C2/c", "cell": {"a": 12.802, "b": 8.941, "c": 11.136, "beta": 113.8}, "sites": [["Tl", "4e", 0, 0.4702, 0.25], ["Np", "4a", 0, 0, 0], ["Br", "4e", 0, 0.0802, 0.25], ["Br", "8f", 0.0767, 0.287, 0.9952], ["Br", "8f", 0.2173, 0.1006, 0.6227]]}}, "values": {"formation_energy_eV_per_atom": -1.407, "energy_above_hull_meV_per_atom": 51, "cohesive_energy_eV_per_atom": 3.5, "band_gap_eV": 1.28, "gap_is_direct": false, "least_direct_gap_eV": 1.35, "density_g_per_cm3": 5.79, "volume_Å3_per_atom": 34.44, "magnetic_order": "antiferromagnetic", "kind_of_order_is_decided_in_this_method": true, "net_moment_μB_per_formula_unit": 0.0, "formation_energy_with_spin_orbit_eV_per_atom": -1.375, "band_gap_with_spin_orbit_eV": 1.22, "dimensions_of_bonding": 3, "is_polar": false, "nearest_neighbours_Å": {"Np–Br": 2.69, "Tl–Br": 3.29}, "neighbours": {"Tl": "7 Br at 3.29 to 3.60 Å [3 more Br at 4.14 to 4.19 Å]", "Np": "6 Br (2 at 2.69, 2 at 2.73 and 2 at 2.89 Å) [NpBr₆ octahedron, angles 86 to 94°]", "Br1": "2 Np at 2.89 Å (166° apart) and 1 Tl at 3.40 Å", "Br2": "1 Np at 2.73 Å and 2 Tl at 3.29 and 3.60 Å", "Br3": "1 Np at 2.69 Å and 1 Tl at 3.52 Å"}, "lowest_mixture_of_other_formulas": [{"formula": "Tl2NpBr6", "space_group": "P2_1/c", "share_of_atoms": 0.643, "formation_energy_eV_per_atom": -1.379, "structure_is_from": "Alexandria"}, {"formula": "NpBr4", "space_group": "I4_1/a", "share_of_atoms": 0.357, "formation_energy_eV_per_atom": -1.599, "structure_is_by_analogy": true}], "energy_above_that_mixture_meV_per_atom": 51}, "notes_on_the_results": {"notes": ["The crystal's relaxation moved far from the starting structure.", "Through its 7 Br, Tl shares edges with 2 Tl and 2 Np, and corners with 4 Np. Through its 6 Br, Np shares edges with 2 Tl, and corners with 4 Tl and 2 Np (Np–Br–Np 166°).", "The band gap is indirect, from Γ to the zone-boundary point k = (1, 0, −0.5). The least direct gap lies at Γ. r²SCAN puts the filled 5f levels of neptunium too high and the empty ones too low, so the real gap may be much wider than r²SCAN's, as it was by 1.5 to 2 eV in our tests of three dioxides. Here k is in the reciprocal axes of the conventional cell."]}, "run_times": {"relaxation_and_ground_state": ["The learned potential PET-OMat, first guess at the structure, which DFT may not use (14 atoms): 7 s on 4 vCPUs (Intel Xeon).", "r²SCAN+rVV10 single point, 6 runs (14 atoms): from 63 s (15 k-points, light settings) to 6.5 min (16 k-points, spin-polarised, light settings) on 4 vCPUs (Intel Xeon), summing to 25 min.", "r²SCAN+rVV10 single point, 11 runs (spin-polarised, light settings): from 42 s (14 atoms, 48 k-points) to 3.0 min (56 atoms, 4 k-points) on 16 vCPUs (Intel Xeon), summing to 16 min.", "r²SCAN+rVV10 relaxation, 4 runs (14 atoms, spin-polarised): from 3.2 min (24 k-points, 2 steps) to 9.2 min (18 k-points, 15 steps) on 16 vCPUs (Intel Xeon), summing to 21 min.", "r²SCAN+rVV10 single point with band energies, 3 runs (14 atoms, spin-polarised): from 94 s (15 k-points, bands at 15 k-points) to 8.8 min (84 k-points, bands at 87 k-points) on 16 vCPUs (Intel Xeon), summing to 18 min.", "r²SCAN+rVV10+SOC single point with band energies (14 atoms, 15 k-points, bands at 15 k-points): 7.2 min on 16 vCPUs (Intel Xeon).", "Together these used 18 vCPU-hours."]}}